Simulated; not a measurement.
{"formula": "MnPt2Zn", "space_group": "I4/mmm", "property": "magnetic ground state among collinear orders", "method": {"name": "r²SCAN", "program": "dft", "known_error": "On metals of V to Ni other than oxides and halides in our tests, it told rightly whether a magnet has a net moment or is an antiferromagnet in 82 of 96, made strong magnets' net moments 14% too large on average, and gave moments to 13 of 22 that have no magnetic order. Its competing phases and elements may have used any of our builds. Put on one zero, their energies agreed within 0.13 meV per atom in nine of ten, but about one magnetic run in fifty ended in another state."}, "notes": ["The moments are spins alone, and a site's is that within a sphere whose radius is about 0.4 of its atom's shortest bond.", "The values with spin–orbit coupling rest on a further run, with no atom moved and the spins started along c. All the others leave it out.", "Plain r²SCAN's moments in the antiferromagnetic metals that we tested were about right where the measured ones are large, but 1 to 2 μB too high where those are about 2 μB or less. Plain r²SCAN also gives moments, small or large, to many metals that have no magnetic order."], "caution": "Some of these results are doubtful; see the notes after them.", "values": {"magnetic_order": "antiferromagnetic", "kind_of_order_is_decided_in_this_method": true, "net_moment_μB_per_formula_unit": 0.0, "site_moments_μB": {"Mn": [4.01, -4.01]}, "with_spin_orbit": {"sizes_of_spin_moments_μB": {"Mn": 4.01}}, "without_it_on_the_same_k_points": {"sizes_of_spin_moments_μB": {"Mn": 4.03}}, "list_of_orders": [{"order": "the ground state's order (spins opposed in none of the Mn–Mn pairs at 4.07 Å, all at 4.53 Å and none at 7.01 Å)", "energy_meV_per_magnetic_atom": -88}, {"order": "spins opposed in none of the Mn–Mn pairs at 4.07 Å, half at 4.53 Å and all at 7.01 Å", "energy_meV_per_magnetic_atom": -16.3}, {"order": "spins opposed in half of the Mn–Mn pairs at 4.07 Å, half at 4.53 Å and all at 7.01 Å", "energy_meV_per_magnetic_atom": -10.0}, {"order": "parallel spins", "energy_meV_per_magnetic_atom": 0}, {"order": "spins opposed in all of the Mn–Mn pairs at 4.07 Å, half at 4.53 Å and none at 7.01 Å", "energy_meV_per_magnetic_atom": 21}]}, "structure": {"cell": {"a": 4.033, "c": 7.105}, "sites": [["Mn", "2a", 0, 0, 0], ["Pt", "4d", 0, 0.5, 0.25], ["Zn", "2b", 0, 0, 0.5]], "relaxed_in": "r²SCAN", "starting_structure": "a calculated one from the Open Quantum Materials Database"}, "ground_state": {"method": "r²SCAN", "program": "dft", "energy_above_hull_meV_per_atom": 0}, "notes_on_the_results": {"notes": ["By their coarse meshes of k-points, the list's energies can be several meV off.", "Spins are parallel out to 4.03 Å, and opposed in all of the Mn–Mn pairs at 4.56 Å and in none at 5.70 Å. The spins form alternating (001) layers, 3.6 Å apart.", "This is the lowest state found from seven collinear starts. The list's distances and energies, per Mn, are from rougher runs with fewer k-points, on the structure relaxed from parallel spins. With the two compared states relaxed and with the full k-points, this state lies 89 meV per Mn below parallel spins. The list leaves out further states, from +15.0 up."]}}